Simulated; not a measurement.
{"formula": "Cs3SiTe3", "space_group": "C2/m", "property": "spin–orbit splittings at the band edges", "method": {"name": "r²SCAN with spin–orbit coupling", "program": "our DFT code", "known_error": "In our tests on 11 semiconductors with no atom heavier than tellurium, r²SCAN's split-off energies were typically 5% under the measured ones (in Carrier and Wei, arXiv:cond-mat/0403409), while its gaps are usually too narrow, and its spin splittings have had only one test against measurement (Sakano et al., arXiv:1205.3005)."}, "notes": ["The bands, and so the gap, were made self-consistent with spin–orbit coupling, with no atom moved.", "The crystal has an inversion, which with time reversal keeps every level twofold, so no band's spins are split.", "Coordinates of k are in the reciprocal axes of the conventional cell.", "The remaining notes are on the crystal's structure and ground state.", "Only estimates put some other structures of this formula higher, so one may still be lower. They rest partly on a stored DFT result in VASP's r²SCAN+rVV10, shifted by a fit to the scale of our DFT code's r²SCAN+rVV10, and partly on a structure that a learned potential relaxed, and DFT didn't.", "The gap in r²SCAN+rVV10 is typically 20 to 30% too narrow, by our tests."], "structure": {"cell": {"a": 10.192, "b": 14.688, "c": 9.303, "beta": 115.67}, "sites": [["Cs", "4e", 0.25, 0.25, 0], ["Cs", "4h", 0, 0.1664, 0.5], ["Cs", "4i", 0.2779, 0, 0.3234], ["Si", "4i", 0.3988, 0, 0.867], ["Te", "4i", 0.1531, 0, 0.8754], ["Te", "8j", 0.089, 0.3601, 0.2854]], "relaxed_in": "r²SCAN+rVV10", "starting_structure": "a guess, made by putting other elements into another crystal's structure, and relaxing or resizing it with learned potentials"}, "values": {"r²SCAN_gap_without_the_coupling_eV": 2.08, "r²SCAN_gap_with_the_coupling_eV": 1.99, "valence_top_at": "zone-boundary point k = (0, 1, 0)", "conduction_bottom_at": "near k = (0.36, 0, 0.32)", "valence_spin_splitting_meV": 0, "valence_spin_splitting_coefficient_α_eV_Å": 0, "conduction_spin_splitting_meV": 0, "conduction_spin_splitting_coefficient_α_eV_Å": 0}, "ground_state": {"method": "r²SCAN+rVV10", "program": "our DFT code", "energy_above_hull_meV_per_atom": 0, "magnetic_order": "none"}, "notes_on_the_results": {"notes": ["Without the coupling, the valence edge at the zone-boundary point k = (0, 1, 0) has three levels within 241 meV. With it, the second pair of levels there lies 202 meV lower than the first, and the third 336 meV lower. The closest fit to one threefold level has a split-off energy of 170 meV. That doesn't count as a value, since without the coupling another level lies only 212 meV beyond them, and may be among those pairs.", "Without the coupling, the conduction edge isn't a threefold level that lies clear of the other bands, so it gets no split-off energy."]}, "run_times": {"this_property": ["Our DFT code, r²SCAN single point (14 atoms, 16 k-points): 20 s on 4 vCPUs (Intel Xeon).", "Our DFT code, r²SCAN single point (14 atoms, 64 k-points): 18 s on 16 vCPUs (Intel Xeon).", "Our DFT code, r²SCAN single point with band energies, 3 runs (14 atoms, 16 k-points): from 7 s (bands at 37 k-points) to 21 s (bands at 52 k-points) on 16 vCPUs, summing to 36 s.", "Our DFT code, r²SCAN+SOC single point with band energies (14 atoms, 16 k-points, with a search for the band edges over many further k-points): 40 s on 16 vCPUs (Intel Xeon).", "Together these used 26 vCPU-minutes."]}}